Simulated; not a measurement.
{"material": "amorphous SiO₂/largely crystalline HfO₂ with an oxide layer of 75% Ge and 25% Pm", "family": "dipole layers between amorphous silica and largely crystalline hafnia", "design": {"dopant": "Ge", "codopant": "Pm", "share": 25}, "added_cations_1e14_per_cm2": {"Ge": 5.44, "Pm": 1.81}, "method": "Learned potentials made this structure. NEP89 quenched the two films, and PET-MAD relaxed them, and then, with every mass set to 25 u, melted the middle of the stack at 5000 K, held it at 3200 K for 4.5 ps, cooled it to 1400 K in 9 ps and then to 100 K, and relaxed it. r²SCAN in our DFT code at 500 eV (PAW, Γ point, dipole correction) then relaxed it for up to 12 steps, towards 0.12 eV/Å. Atoms tagged 0 stayed where the potentials put them, and those tagged 2 moved as one body. The undoped stacks' and crystalline oxides' values were calculated beforehand in our DFT code, with the same PAW files. A threshold shift is the vacuum step of a blank, which is the same stack with a layer of HfO₂, less this stack's. The learned potential is poor for open 4f shells, so it melted La in place of Pm, and only the DFT relaxation tells the two apart. There Pm is trivalent, with its 4f electrons held in the core, so their levels are left out of the gap.", "check_against_measurements": "This method missed its check: for six elements, differences between mean shifts were 0.32 V off, where 0.25 was allowed and predicting no change gives 0.44. That supports a large change's direction, and not its size. The other quantities are unchecked. No measured shift was compared for Ge. No measured shift was compared for Pm.", "limits": "There is no silicon channel, gate metal or fixed charge, and the layer was put at the interface by hand. The potentials have no explicit long-range electrostatics. PET-MAD's energies favour large dipoles more than r²SCAN's do, so it probably exaggerates differences between layers. The slab's free faces can set its gap. The melt's height is fixed by an assumed volume for each oxide, which the added thickness mostly repeats.", "note": "This is one small glass. Its step scatters from glass to glass by 0.6 to 1.2 V, depending on the layer, so only the mean of many is a prediction. A state's shares are as our DFT code divides it among the atoms, and another division would give other shares.", "caution": "Some of these results are doubtful; see the notes after them.", "zero_of_the_shifts": "The blank only adds HfO₂ to HfO₂, which should shift nothing, yet its vacuum step lies 0.26 ± 0.05 V from that of the stack with no layer, for an unknown cause. So the zero of these shifts is unsure by about that much, and those from the blank were mostly more negative than the measured ones. This layer's mean shift is negative from the blank and positive from the stack with no layer, so the calculation doesn't show which way it moves a threshold.", "threshold_shift_of_all_cells_V": {"mean": -0.128, "standard_error": 0.075, "cells": 126, "mean_from_the_stack_with_no_layer": 0.147}, "r2SCAN": {"vacuum_step_hafnia_less_silica_eV": -3.023, "slab_gap_eV": 2.082, "highest_filled_state_shares": {"O": 0.94, "Si": 0.06, "Hf": 0.0, "Ge": 0.0, "Pm": 0.0}, "lowest_empty_state_shares": {"O": 0.56, "Si": 0.02, "Hf": 0.2, "Ge": 0.19, "Pm": 0.03}, "threshold_shift_V": 1.595, "largest_force_left_eV_per_angstrom": 0.202, "dopants": {"Ge": {"effective_coordination_number": 3.92, "oxygen_bond_angstrom": 1.759, "share_of_its_oxygens_on_Si": 0.38, "share_of_its_oxygens_on_Hf": 0.43}, "Pm": {"effective_coordination_number": 4.98, "oxygen_bond_angstrom": 2.324, "share_of_its_oxygens_on_Si": 0.18, "share_of_its_oxygens_on_Hf": 0.73}}, "Si_O_Si_bridges": 42, "oxygens_on_one_Si": 12, "O_O_bonds": 0}, "structure_from_the_learned_potentials": {"cell_angstrom": [10.5, 10.5, 29.0], "elements": "O Si Si Si O O O Si O O O Si Si O Si O Si Si Si O Si O O Si O O O Si Si O O O O O Si O O Si O O Si O O O O Si O O Si O O O O Si O Si O O O Si Si O O Si O O O O O O O O O O O O O O O Hf O O O Hf O O O Hf O O Hf O Hf O O O O Hf O O O Hf O O Hf O O Hf Hf Hf O O O Hf O Hf O O O O O Hf Hf Hf Hf O O O Hf Hf O O Hf O O O Hf Hf Hf O Hf O O O Ge Ge Ge O O Ge O O O Pm O Ge O O O O Pm O Ge O O O O", "tags": "00111100000110111001000110100110001110100111110011010100111110001101111012212111111212121221211121122221122121122121221212122111122212221121222111111111111111111111111", "positions_angstrom": [[3.377, 3.662, 5.89], [4.443, 4.417, 6.874], [7.188, 6.567, 9.044], [3.27, 0.514, 12.484], [8.337, 7.557, 9.569], [0.117, 5.655, 11.783], [4.053, 10.207, 8.338], [3.452, 9.07, 7.336], [10.32, 10.194, 5.703], [0.429, 7.787, 6.986], [9.6, 4.135, 7.201], [3.177, 7.874, 16.764], [4.552, 0.412, 9.775], [0.727, 4.237, 5.246], [5.203, 7.428, 14.315], [6.595, 2.91, 10.562], [10.037, 6.878, 12.669], [1.226, 7.245, 8.335], [0.24, 4.218, 8.32], [3.713, 4.113, 13.76], [5.361, 7.169, 6.818], [0.87, 9.965, 8.158], [9.397, 2.346, 5.212], [9.62, 8.374, 10.143], [6.17, 0.409, 10.012], [4.699, 8.564, 6.431], [5.72, 3.271, 15.604], [9.644, 3.925, 5.614], [10.428, 0.563, 8.833], [4.127, 7.65, 15.528], [4.833, 0.34, 16.096], [4.219, 6.012, 6.751], [7.773, 5.666, 7.846], [6.551, 6.678, 5.826], [1.422, 2.353, 10.981], [3.823, 10.254, 11.156], [10.016, 4.006, 9.713], [0.819, 9.331, 6.658], [6.173, 4.528, 12.666], [2.749, 7.837, 8.173], [1.814, 3.294, 6.092], [9.516, 9.885, 9.67], [8.709, 1.58, 9.666], [5.611, 8.931, 13.849], [4.603, 6.513, 13.134], [4.592, 4.892, 12.672], [6.019, 4.172, 6.481], [0.948, 5.666, 8.431], [7.39, 1.452, 10.504], [4.085, 1.957, 9.85], [9.992, 1.498, 7.58], [9.606, 8.144, 11.777], [1.41, 1.772, 5.682], [3.717, 3.536, 9.888], [2.364, 9.515, 6.207], [7.235, 5.285, 6.336], [3.369, 9.16, 17.768], [2.118, 3.578, 10.183], [0.553, 7.767, 9.706], [9.978, 4.245, 11.295], [6.958, 4.321, 11.255], [4.112, 3.984, 8.398], [5.928, 7.349, 8.346], [10.37, 1.303, 5.998], [6.742, 5.595, 10.264], [0.26, 2.977, 11.931], [1.483, 3.366, 7.69], [9.305, 7.566, 15.848], [4.517, 0.98, 13.496], [8.471, 4.231, 11.758], [4.231, 4.532, 11.096], [8.346, 4.826, 5.22], [0.666, 7.297, 13.784], [3.321, 5.236, 21.97], [10.32, 10.485, 21.967], [8.512, 1.413, 20.034], [6.819, 7.764, 21.78], [5.056, 3.869, 19.897], [6.764, 4.055, 18.024], [3.3, 8.007, 19.748], [4.96, 6.567, 20.095], [1.589, 0.058, 16.177], [0.021, 1.38, 18.087], [10.32, 3.762, 23.356], [1.699, 6.544, 20.007], [8.569, 2.468, 23.727], [1.592, 1.362, 20.095], [1.57, 1.099, 22.25], [1.663, 9.153, 19.829], [5.069, 7.721, 23.735], [3.321, 3.761, 23.352], [6.497, 1.548, 17.937], [5.072, 1.098, 22.25], [3.427, 6.704, 17.936], [6.586, 9.312, 17.907], [3.302, 1.35, 18.109], [3.319, 2.51, 21.766], [8.56, 5.387, 18.447], [5.102, 1.326, 20.051], [1.574, 4.909, 23.786], [3.32, 10.483, 21.964], [8.57, 6.354, 22.267], [1.569, 2.468, 23.72], [6.778, 6.529, 18.223], [3.288, 2.69, 19.635], [8.57, 10.165, 23.784], [10.321, 5.238, 21.974], [6.821, 8.077, 19.597], [10.319, 9.018, 23.362], [10.293, 8.055, 19.624], [3.346, 4.168, 17.942], [5.07, 2.467, 23.722], [10.313, 2.514, 21.769], [9.999, 3.526, 15.765], [5.071, 4.908, 23.785], [1.482, 5.264, 18.358], [10.311, 7.765, 21.781], [8.567, 7.722, 23.742], [10.497, 9.249, 18.006], [6.819, 2.512, 21.767], [1.541, 3.867, 19.774], [8.57, 1.101, 22.252], [6.85, 2.649, 19.732], [5.072, 6.35, 22.263], [6.822, 3.76, 23.355], [8.542, 6.622, 20.108], [4.979, 9.15, 19.82], [10.319, 4.009, 17.93], [5.024, 0.064, 18.236], [3.32, 9.017, 23.359], [6.822, 5.237, 21.972], [1.571, 10.164, 23.781], [10.278, 2.632, 19.618], [5.069, 10.163, 23.781], [1.567, 7.722, 23.734], [8.572, 4.91, 23.788], [5.074, 5.304, 18.533], [1.53, 0.087, 18.242], [6.82, 9.016, 23.361], [0.796, 5.246, 15.889], [1.57, 6.351, 22.264], [6.821, 10.483, 21.967], [3.318, 7.761, 21.778], [10.298, 6.51, 18.27], [0.443, 6.932, 15.47], [8.139, 6.421, 15.112], [6.909, 2.817, 16.691], [1.063, 2.38, 15.065], [1.635, 7.764, 16.397], [0.996, 0.6, 14.656], [8.559, 3.916, 19.811], [0.933, 1.244, 9.947], [9.832, 0.26, 14.195], [8.623, 10.442, 17.58], [7.228, 0.661, 14.8], [8.478, 1.321, 13.647], [8.579, 2.359, 16.713], [6.456, 6.749, 15.113], [2.524, 1.87, 12.067], [8.542, 9.099, 19.655], [3.543, 2.671, 15.407], [2.142, 10.353, 13.499], [5.59, 0.034, 14.563], [7.725, 1.046, 12.124], [8.939, 2.915, 14.191], [8.744, 6.287, 13.497], [8.476, 5.045, 16.166]]}, "structure_after_r2SCAN": {"cell_angstrom": [10.5, 10.5, 29.0], "elements": "O Si Si Si O O O Si O O O Si Si O Si O Si Si Si O Si O O Si O O O Si Si O O O O O Si O O Si O O Si O O O O Si O O Si O O O O Si O Si O O O Si Si O O Si O O O O O O O O O O O O O O O Hf O O O Hf O O O Hf O O Hf O Hf O O O O Hf O O O Hf O O Hf O O Hf Hf Hf O O O Hf O Hf O O O O O Hf Hf Hf Hf O O O Hf Hf O O Hf O O O Hf Hf Hf O Hf O O O Ge Ge Ge O O Ge O O O Pm O Ge O O O O Pm O Ge O O O O", "tags": "00111100000110111001000110100110001110100111110011010100111110001101111012212111111212121221211121122221122121122121221212122111122212221121222111111111111111111111111", "positions_angstrom": [[3.377, 3.662, 5.89], [4.443, 4.417, 6.874], [7.167, 6.528, 9.054], [3.152, 0.285, 12.297], [8.315, 7.488, 9.637], [0.046, 5.665, 11.757], [4.053, 10.207, 8.338], [3.452, 9.07, 7.336], [10.32, 10.194, 5.703], [0.429, 7.787, 6.986], [9.6, 4.135, 7.201], [3.147, 7.339, 16.354], [4.606, 0.373, 9.7], [0.727, 4.237, 5.246], [5.154, 7.241, 13.98], [6.638, 2.769, 10.579], [9.91, 6.886, 12.607], [1.226, 7.245, 8.335], [0.24, 4.218, 8.32], [3.608, 4.251, 13.587], [5.361, 7.169, 6.818], [0.87, 9.965, 8.158], [9.397, 2.346, 5.212], [9.602, 8.36, 10.106], [6.22, 0.355, 9.788], [4.699, 8.564, 6.431], [5.454, 2.659, 15.352], [9.644, 3.925, 5.614], [10.428, 0.563, 8.833], [3.863, 7.463, 14.962], [4.726, -0.354, 15.855], [4.219, 6.012, 6.751], [7.773, 5.666, 7.846], [6.551, 6.678, 5.826], [1.412, 2.311, 11.005], [3.862, 10.138, 11.015], [10.039, 3.971, 9.715], [0.819, 9.331, 6.658], [6.142, 4.378, 12.622], [2.749, 7.837, 8.173], [1.814, 3.294, 6.092], [9.468, 9.837, 9.568], [8.815, 1.576, 9.704], [5.739, 8.69, 13.55], [4.646, 6.474, 12.68], [4.594, 4.848, 12.478], [6.019, 4.172, 6.481], [0.948, 5.666, 8.431], [7.436, 1.327, 10.384], [4.105, 1.895, 9.854], [9.992, 1.498, 7.58], [9.63, 8.208, 11.752], [1.41, 1.772, 5.682], [3.702, 3.449, 9.822], [2.364, 9.515, 6.207], [7.235, 5.285, 6.336], [3.23, 8.579, 17.421], [2.127, 3.498, 10.189], [0.545, 7.758, 9.702], [9.974, 4.226, 11.284], [6.974, 4.207, 11.216], [4.112, 3.984, 8.398], [5.928, 7.349, 8.346], [10.37, 1.303, 5.998], [6.738, 5.488, 10.237], [0.316, 3.016, 11.967], [1.483, 3.366, 7.69], [9.054, 7.06, 15.786], [4.32, 0.704, 13.419], [8.474, 4.154, 11.76], [4.277, 4.442, 10.957], [8.346, 4.826, 5.22], [0.461, 7.178, 13.839], [3.223, 4.496, 21.493], [10.222, 9.745, 21.49], [8.413, 0.691, 19.525], [6.722, 7.024, 21.302], [4.917, 3.159, 19.356], [6.692, 3.37, 17.562], [3.249, 7.302, 19.277], [4.893, 5.82, 19.643], [1.451, -0.785, 15.78], [-0.046, 0.742, 17.63], [10.223, 3.022, 22.878], [1.673, 5.824, 19.47], [8.471, 1.729, 23.25], [1.46, 0.666, 19.665], [1.472, 0.359, 21.772], [1.571, 8.433, 19.415], [4.971, 6.981, 23.258], [3.223, 3.021, 22.875], [6.43, 0.867, 17.513], [4.974, 0.358, 21.772], [3.764, 6.221, 17.39], [6.53, 8.676, 17.551], [3.178, 0.7, 17.735], [3.221, 1.77, 21.289], [8.436, 4.696, 17.996], [5.031, 0.631, 19.625], [1.476, 4.169, 23.309], [3.222, 9.743, 21.486], [8.472, 5.614, 21.789], [1.472, 1.728, 23.243], [6.709, 5.858, 17.759], [3.158, 2.042, 19.176], [8.473, 9.425, 23.306], [10.223, 4.498, 21.497], [6.723, 7.378, 19.145], [10.221, 8.278, 22.885], [10.2, 7.376, 19.179], [3.183, 3.632, 17.354], [4.972, 1.727, 23.244], [10.215, 1.774, 21.291], [9.886, 2.989, 15.376], [4.973, 4.168, 23.308], [1.353, 4.61, 17.832], [10.213, 7.025, 21.303], [8.47, 6.982, 23.264], [10.358, 8.619, 17.621], [6.721, 1.772, 21.29], [1.44, 3.182, 19.272], [8.472, 0.362, 21.775], [6.732, 1.999, 19.251], [4.974, 5.61, 21.786], [6.724, 3.021, 22.877], [8.433, 5.909, 19.661], [4.895, 8.437, 19.43], [10.207, 3.378, 17.498], [4.933, -0.593, 17.861], [3.222, 8.277, 22.881], [6.724, 4.497, 21.494], [1.474, 9.424, 23.303], [10.189, 1.97, 19.151], [4.971, 9.424, 23.304], [1.47, 6.982, 23.256], [8.474, 4.17, 23.31], [5.02, 4.631, 17.991], [1.436, -0.598, 17.841], [6.722, 8.276, 22.884], [0.584, 4.718, 15.466], [1.472, 5.611, 21.786], [6.723, 9.744, 21.49], [3.22, 7.022, 21.301], [10.162, 5.85, 17.828], [0.208, 6.473, 15.407], [7.917, 6.024, 14.854], [6.791, 2.061, 16.184], [0.999, 1.779, 14.851], [1.618, 6.846, 16.379], [0.887, 0.018, 14.382], [8.456, 3.215, 19.378], [0.933, 1.165, 10.013], [9.677, -0.234, 13.994], [8.511, 9.879, 17.433], [7.052, 0.475, 14.632], [8.389, 0.847, 13.403], [8.501, 1.8, 16.352], [6.23, 6.425, 14.91], [2.5, 1.755, 12.108], [8.451, 8.402, 19.3], [3.316, 2.559, 14.821], [1.972, 9.976, 13.08], [5.471, -0.287, 14.335], [7.584, 0.599, 11.925], [8.838, 2.456, 13.817], [8.487, 6.363, 13.253], [8.319, 4.522, 15.705]]}, "notes_on_the_results": {"known_limit": "Where our DFT code holds a lanthanide's 4f shell in the core, it uses pslibrary's PAW files with an added f projector. That projector was set by agreement with VASP, so a repeat in VASP isn't wholly independent. "}, "run_times": ["melt and quench of 2 cells with the learned potential PET-MAD, 64 runs (167 atoms): 2,065 to 4,726 s each on 4 vCPUs (AMD EPYC, Intel Xeon).", "r²SCAN relaxation in our DFT code, 127 runs (167 atoms): 105 to 1,175 s each on 16 vCPUs (AMD EPYC, Intel Xeon).", "HSE06 single point in our DFT code, 4 runs (167 atoms): 451 to 855 s each on 16 vCPUs (AMD EPYC)."]}